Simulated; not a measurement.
{"material": "amorphous B₈₀C₂₀ at 1.972 g/cm³", "nominal_atomic_percent": {"B": 80.0, "C": 20.0}, "how_its_cells_were_made": "Learned potentials (NEPs) cooled 6 melts of about 100 atoms (starting temperature 2800 to 3000 K) at 6.2 to 26 K/ps, at the stated density. Of several coolings of each, the amorphous one of lowest energy was annealed by the learned potential PET-MAD. The amorphous ones were 6 from NEP89. VASP, in r²SCAN+rVV10 without spin, then relaxed each glass's atoms at 0 K. Springs hindered gas molecules from forming while it was hot, and where there is Si they also hinder any O from bonding to C or H. The density is an input. So fast a quench leaves far more dangling bonds than a real film has, and the composition may really crystallise or unmix.", "cell": "Number 4 of 6. One cell's values scatter about the glass's.", "atoms_in_the_cell": {"B": 80, "C": 20}, "structure": {"method": "A learned potential's quench, last relaxed in r²SCAN+rVV10 by our DFT code.", "cubic_cell_side_angstrom": 9.763, "positions_angstrom": {"B": [[6.26, 5.3, 0.43], [8.68, 0.7, 7.38], [2.15, 5.87, 2.38], [7.05, 0.92, 9.29], [0.35, 5.16, 8.97], [3.25, 3.7, 3.57], [9.28, 1.41, 3.71], [4.34, 1.11, 3.11], [5.77, 3.56, 6.73], [3.11, 4.39, 8.02], [2.21, 0.3, 7.65], [1.13, 7.21, 2.62], [0.51, 8.21, 1.47], [3.5, 4.73, 2.21], [6.63, 5.36, 2.21], [4.1, 1.83, 8.83], [5.06, 2.47, 5.64], [1.01, 8.73, 7.83], [0.61, 3.98, 4.55], [6.62, 6.86, 3.14], [5.06, 4.84, 1.53], [9.07, 7.33, 0.54], [6.11, 0.31, 4.71], [9.48, 4.19, 3.04], [0.54, 5.22, 1.78], [9.31, 0.17, 2.12], [5.95, 5.2, 6.88], [0.12, 9.13, 5.29], [6.24, 3.6, 2.73], [2.19, 0.87, 0.58], [2.65, 5.22, 3.89], [0.83, 9.73, 0.88], [0.75, 3.36, 1.83], [4.63, 8.32, 3.87], [2.23, 5.16, 6.68], [7.59, 9.41, 1.76], [4.23, 7.18, 5.12], [4.35, 2.16, 1.71], [6.68, 2.05, 6.85], [1.94, 4.37, 9.37], [2.06, 2.86, 8.45], [2.7, 3.15, 2.03], [0.73, 5.48, 3.61], [2.32, 6.98, 3.91], [1.11, 0.52, 6.15], [7.16, 4.01, 9.39], [6.61, 2.41, 0.4], [3.38, 2.11, 6.1], [8.76, 8.2, 2.19], [9.03, 8.91, 8.07], [0.62, 2.86, 7.32], [8.19, 3.26, 0.85], [0.44, 8.47, 9.48], [6.86, 9.56, 3.29], [0.57, 5.72, 7.25], [7.95, 5.0, 0.89], [0.05, 1.3, 0.77], [2.92, 1.34, 2.03], [7.91, 4.08, 2.41], [0.48, 3.41, 8.99], [0.4, 7.38, 6.77], [2.07, 4.48, 1.22], [7.69, 1.02, 4.52], [7.42, 4.28, 7.61], [5.37, 3.85, 9.68], [9.27, 4.28, 7.58], [2.02, 2.41, 3.43], [7.84, 1.22, 2.68], [4.49, 2.57, 7.36], [2.72, 9.67, 4.82], [3.12, 5.86, 5.45], [1.54, 7.3, 8.33], [6.09, 5.15, 8.56], [5.39, 6.17, 5.64], [2.32, 3.36, 6.79], [3.77, 2.34, 4.4], [1.99, 5.76, 8.35], [9.24, 0.85, 5.44], [4.9, 2.88, 3.27], [0.78, 4.2, 6.2]], "C": [[5.27, 9.65, 3.5], [4.96, 2.31, 0.31], [3.2, 8.19, 4.38], [0.1, 1.5, 6.81], [5.56, 6.94, 4.35], [2.82, 1.06, 3.68], [9.65, 2.75, 0.56], [0.76, 6.94, 4.15], [0.31, 7.72, 5.25], [0.45, 2.74, 3.51], [2.72, 0.64, 6.19], [9.34, 5.76, 0.56], [4.77, 4.24, 7.98], [7.26, 2.57, 1.99], [7.46, 9.38, 0.23], [6.4, 1.52, 5.46], [8.3, 8.39, 9.33], [7.45, 8.12, 2.88], [7.33, 1.23, 7.89], [2.65, 1.26, 8.9]]}}, "density": {"method": "It's an input.", "g_per_cm3": 1.97}, "pressure": {"method": "The static pressure at that density, in r²SCAN+rVV10 by our DFT code.", "known_error": "It was within 1.5 GPa of VASP's in 19 films. It depends on the quench, and isn't a prediction of a deposited film's stress.", "gpa": -2.4}, "thermal_conductivity": {"method": "Calculated by the harmonic theory of Allen and Feldman, in r²SCAN+rVV10 without spin, by our plane-wave PAW DFT code. That relaxed the cell's atoms again at its volume, to 0.003 eV/Å, and found its force constants by perturbation theory, at 500 eV and the k-point (¼, ¼, ¼). They were interpolated to 4×4×4 wavevectors, with the long-ranged forces of the Born charges. A mode's diffusivity sums its couplings to the others by the heat flux, and we gave that sum's delta function a Gaussian's standard deviation of 2.1 meV, which is four spacings of the lower half of the modes. The modes have Bose–Einstein statistics, and the structure is frozen at every temperature. Anharmonicity, the long free paths of sound waves, any electrons' heat and a film's interfaces are left out.", "known_error": "It failed its check, and can read far too low. For 17 films of silicon nitride, silicon and carbon at room temperature, it gave a median 0.7 of the measured value, and 0.4 to 1.0 for eight in ten. It told them apart no better than one constant does. Hydrogenated silicon came out at a third of the measured value, and a bulk diamond-like carbon at under a tenth. Three carbon films read 0.8 to 1.5 at room temperature, and 0.4 to 0.9 at 100 K.", "cautions": ["Some of these results are doubtful; see the notes after them."], "at_300_k_w_per_m_k": 1.33, "along_x_y_and_z_at_300_k_w_per_m_k": [1.18, 1.31, 1.51], "by_temperature_w_per_m_k": {"100 K": 0.405, "150 K": 0.695, "200 K": 0.955, "250 K": 1.17, "300 K": 1.33, "400 K": 1.57, "500 K": 1.71, "600 K": 1.8}, "notes_on_the_results": {"cautions": ["In this cell, halving or doubling the Gaussian changes the value at 100 K by 23%."]}}, "dielectric_response": {"method": "Perturbation theory in r²SCAN+rVV10 by our DFT code, on a shifted 2×2×2 mesh, with the ions' part from the harmonic modes at Γ. One soft mode can dominate that part in a cell.", "known_error": "These weren't checked against measurements, and defect levels in a quenched cell's gap can inflate them. In 16 cells the electronic constant was a median 7% above that of a method in VASP, and the static one 11%.", "electronic_dielectric_constant": 14.6, "static_dielectric_constant": 18.5, "mean_born_charges_e": {"B": 0.36, "C": -1.44}}, "run_times": ["r²SCAN+rVV10 relaxation, perturbation theory with a field and Allen–Feldman sums in our DFT code (100 atoms): 420 s on 16 vCPUs (AMD EPYC)."]}